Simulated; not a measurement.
{"formula": "WB", "space_group": "I4_1/amd", "property": "the elastic constants, and the bulk, shear and Young's moduli", "method": {"name": "small strains, starting from the crystal as relaxed in vdW-DF2", "program": "VASP 6.6.1", "run_in": "vdW-DF2", "as_run": ["VASP strained the relaxed crystal, in vdW-DF2."], "in_general": "The cell is strained slightly along each independent direction, its atoms are relaxed, and the elastic constants are read from the stresses, in the ground state's own method and magnetic order. The moduli are Hill's means for a dense polycrystal at 0 K. They say how a perfect crystal gives at first, and nothing of when it yields or breaks. Our DFT code, VASP or ABINIT gives the forces and stresses, and our own scripts fit the constants to them. Outside our DFT code they also relax the atoms, and they correct VASP's stress for its cutoff."}, "notes": ["VASP strained the relaxed crystal, in vdW-DF2."], "values": {"bulk_modulus_in_GPa": 306, "shear_modulus_in_GPa": 169, "Young's_modulus_in_GPa": 429}, "structure": {"origin_choice": 2, "cell": {"a": 3.186, "c": 17.268}, "sites": [["W", "8e", 0, 0.25, 0.0719], ["B", "8e", 0, 0.25, 0.2195]], "relaxed_in": "vdW-DF2", "starting_structure": "a measured one from the Crystallography Open Database"}, "notes_on_the_results": {"notes": ["Elastic constants in GPa (atoms relaxed under strains of about 2%, x along a and y in the plane of a and b): C₁₁ = 493, C₁₂ = 212, C₁₃ = 216, C₃₃ = 479, C₄₄ = 189, C₆₆ = 210.", "A polycrystal, by Hill's mean: bulk modulus 306 GPa, shear modulus 169 GPa, Young's modulus 429 GPa, Poisson's ratio 0.27."]}, "run_times": {"this_calculation": ["The learned potential PET-OMat, finite-difference Hessian to precondition DFT's relaxation, 4 runs (8 atoms): 10 to 11 s each on 4 vCPUs (AMD EPYC), summing to 42 s.", "VASP, vdW-DF2 relaxation in a fixed cell for the elastic constants, 4 runs (8 atoms, 21×21×21 k-mesh): from 21 min (3 steps) to 95 min (4 steps) on 16 vCPUs, summing to 3.5 h.", "Together these used 56 vCPU-hours."]}}